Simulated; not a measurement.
{"formula": "CsCaI2Br", "space_group": "P4/mmm", "property": "refractive index and optical absorption", "method": {"name": "r²SCAN+rVV10 by independent particles, moved to HSE06's gap, without excitons, local fields, phonons or spin–orbit coupling", "program": "dft", "known_error": "In our tests on 54 crystals with direct gaps over 1.2 eV, it missed the refractive index measured below the gap by 3% on average, while Abbe numbers were about a quarter too high, and absorption near the edge was often only half the measured."}, "notes": ["If p, d or f levels of I form a band edge, spin–orbit coupling mixes them, which can shrink the spread between polarisations.", "The onsets rest on HSE06's gap, which is too narrow in such halides, and leave out excitons, which lower a real edge and so take back part of that error. In our tests on five, that gap lay from 1.5 eV under the measured edge of absorption to 0.3 above it.", "The remaining notes are on the crystal's structure and ground state.", "The gap of a halide in r²SCAN+rVV10 is typically 25 to 35% too narrow, by our tests.", "With spin–orbit coupling a gap in r²SCAN+rVV10 is usually too narrow, so it needn't be nearer the real one than the gap without."], "caution": "Some of these results are doubtful; see the notes after them.", "structure": {"cell": {"a": 6.144, "c": 5.616}, "sites": [["Cs", "1a", 0, 0, 0], ["Ca", "1d", 0.5, 0.5, 0.5], ["I", "2e", 0, 0.5, 0.5], ["Br", "1c", 0.5, 0.5, 0]], "relaxed_in": "r²SCAN+rVV10", "starting_structure": "a calculated one, made by putting other elements into a structure from the Materials Project or the Crystallography Open Database and relaxing it with the learned potential PET-OMat"}, "values": {"refractive_index_at_long_wavelengths": 1.81, "electronic_permittivity": 3.27, "refractive_index_at_589_nm": 1.85, "refractive_index_at_589_nm_by_polarisation": {"across c": 1.86, "along c": 1.83}, "birefringence_at_long_wavelengths": 0.026, "birefringence_at_589_nm": 0.031, "abbe_number": 28, "onset_of_direct_absorption_at_1_per_μm_eV": 5.24, "onset_above_band_gap_eV": 0.33, "onset_of_direct_absorption_at_10_per_μm_eV": 5.61, "direct_absorption_at_589_nm_per_μm": 0, "efficiency_of_an_ideal_solar_cell_0.5_μm_thick_by_direct_absorption_percent": 0.0}, "ground_state": {"method": "r²SCAN+rVV10", "program": "dft", "energy_above_hull_meV_per_atom": 22, "magnetic_order": "none"}, "notes_on_the_results": {"notes": ["Every transition is moved up by 0.67 eV, which makes the least direct gap 5.21 eV, as in HSE06. The band gap in HSE06 is 4.91 eV, and without phonons nothing is absorbed between the two.", "The transition across r²SCAN+rVV10's least direct gap, at Γ, is allowed: its Kane energy 2|p|²/m is 2.94 eV, as a mean over polarisations (4.4 across c and 0.00 along c). That is summed over the 2 transitions within about 0.03 eV of the lowest.", "Some polarisation reaches 1 per μm at 5.22 eV, and at 5.53 eV all of them do, a spread of 0.31 eV. By axis, it is first reached at 5.22 eV across c and 5.53 eV along c.", "Up to 12 eV, the mean ε₂, smoothed by 0.1 eV, has peaks of 5.8 at 6.5 eV and 5.4 at 8.3 eV.", "Spin–orbit coupling, which is left out, narrows the least direct gap by 0.35 eV, and may move the onsets by as much."]}, "run_times": {"this_property": ["HSE06 single point with band energies (5 atoms, 36 k-points, bands at 4 k-points): 7 s on 16 vCPUs (AMD EPYC).", "r²SCAN+rVV10 single point with independent-particle optics (5 atoms, 5×5×5 k-mesh, 71 bands, k·p interpolation between the k-points): 33 s on 4 vCPUs (Intel Xeon).", "r²SCAN+rVV10 single point with independent-particle optics (5 atoms, 5×5×5 k-mesh, 1 k-point for the optics, 24 empty bands): 16 s on 4 vCPUs (Intel Xeon).", "Together these used 5.1 vCPU-minutes."]}}